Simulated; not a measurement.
{"formula": "BaSrZn2", "space_group": "P4/mmm", "property": "relaxed structure and formation energy", "method": {"name": "r²SCAN", "program": "dft", "known_error": "On alloys and other crystals with few anions or none in our tests, it missed measured formation enthalpies by 0.05 eV per atom and volumes by 1.5% on average. Its competing phases and elements may have used any of our builds. Put on one zero, their energies agreed within 0.13 meV per atom in nine of ten, but about one magnetic run in fifty ended in another state."}, "notes": ["A learned potential took the relaxation's first steps, and DFT finished it. No distortion of lower symmetry was looked for, except any that an order of spins or orbitals brings, so the crystal may be unstable against one.", "The hull is built from a list of measured and predicted phases of these elements, in the same method. Most of those were relaxed by a learned potential and then loosely by DFT, which in a few left the potential's cell as it was.", "The states at the Fermi level are averaged over about 0.1 eV.", "The formation energy is relative to bcc Ba, fcc Sr (ferromagnetic in r²SCAN, unlike the real metal; the moments lower that metal by about 8 meV per Sr atom) and hcp Zn."], "structure": {"cell": {"a": 5.638, "c": 3.975}, "sites": [["Ba", "1a", 0, 0, 0], ["Sr", "1c", 0.5, 0.5, 0], ["Zn", "2e", 0, 0.5, 0.5]], "relaxed_in": "r²SCAN", "before_relaxation": {"source": "a calculated one from the Alexandria database", "space_group": "P4/mmm", "cell": {"a": 5.68, "c": 4.008}, "sites": [["Ba", "1a", 0, 0, 0], ["Sr", "1c", 0.5, 0.5, 0], ["Zn", "2e", 0, 0.5, 0.5]]}}, "values": {"formation_energy_eV_per_atom": -0.15, "energy_above_hull_meV_per_atom": 58, "cohesive_energy_eV_per_atom": 1.84, "band_gap_eV": 0.0, "states_at_fermi_level_per_eV_per_atom": 0.67, "unenhanced_sommerfeld_coefficient_mJ_per_K2_per_mol_of_atoms": 1.57, "density_g_per_cm3": 4.67, "volume_Å3_per_atom": 31.59, "magnetic_order": "none", "dimensions_of_bonding": 3, "is_polar": false, "nearest_neighbours_Å": {"Ba–Zn": 3.45, "Sr–Zn": 3.45}, "neighbours": {"Ba": "8 Zn at 3.45 Å, 2 Ba at 3.98 Å and 4 Sr at 3.99 Å", "Sr": "8 Zn at 3.45 Å, 2 Sr at 3.98 Å and 4 Ba at 3.99 Å", "Zn": "4 Ba at 3.45 Å and 4 Sr at 3.45 Å"}, "shortest_distances_of_other_pairs_Å": {"Zn–Zn": 3.98}, "lowest_mixture_of_other_formulas": [{"formula": "Ba2Zn", "space_group": "I4/mmm", "share_of_atoms": 0.375, "formation_energy_eV_per_atom": -0.149, "structure_is_from": "the Materials Project"}, {"formula": "SrZn2", "space_group": "Imma", "share_of_atoms": 0.375, "formation_energy_eV_per_atom": -0.246, "structure_is_from": "the Materials Project"}, {"formula": "SrZn", "space_group": "Pnma", "share_of_atoms": 0.25, "formation_energy_eV_per_atom": -0.201, "structure_is_from": "the Materials Project"}], "energy_above_that_mixture_meV_per_atom": 48}, "notes_on_the_results": {"notes": ["The crystal lies 58 meV per atom above another structure of this formula, one from Alexandria in space group R3m. That structure has a formation energy of −0.209 eV per atom and 37.3 Å³ per atom, and is listed with 4 atoms in its primitive cell. On its own mesh of k-points, that structure's gap is zero in r²SCAN.", "No lower state came from starting with parallel or opposed spins."]}, "run_times": {"relaxation_and_ground_state": ["The learned potential PET-MAD, first guess at the structure, which DFT may not use (4 atoms): 19 s on 4 vCPUs (AMD EPYC).", "r²SCAN single point, 12 runs: from 6 s (4 atoms, 250 k-points, light settings) to 27 s (8 atoms, 160 k-points, spin-polarised, light settings) on 4 vCPUs (Intel Xeon), summing to 2.9 min.", "r²SCAN relaxation (4 atoms, 300 k-points, 4 steps): 17 s on 4 vCPUs (Intel Xeon).", "r²SCAN relaxation (4 atoms, 1,764 k-points, 5 steps): 13 s on 16 vCPUs (Intel Xeon).", "r²SCAN single point with band energies (4 atoms, 350 k-points, bands at 183 k-points): 12 s on 4 vCPUs (Intel Xeon).", "Together these used 18 vCPU-minutes."]}}